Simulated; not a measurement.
{"formula": "Sc6MgIn", "space_group": "P4/mmm", "property": "surface energy and work function", "of": {"face": "(1 0 1)", "termination": "half a plane of ScMg, with 2 Sc at 1.02 Å beneath it as cut"}, "method": {"name": "r²SCAN on a slab", "program": "dft", "known_error": "In our r²SCAN tests on four faces of Fe and Ni, work functions were 0.25 to 1.0 eV too low, and Fe's mean surface energy matched measurement; other magnets' are untested."}, "notes": ["The slab was started in the crystal's magnetic order, and no other was tried at the face.", "The surface stress is rough: in our test on one face of a metal, it went from 0.8 to 1.9 N/m with the mesh and the thickness.", "The moments are sizes, for each element's outermost atoms, however deep those lie. Each is within a sphere whose radius is about 0.4 of its atom's shortest bond, so a change in that bond at the face changes the value by that alone.", "The cut leaves half of one plane on each side, and a face that ends in a whole plane can have very different values.", "The slab is bare and stoichiometric. A learned potential (PET-OMat) chose its cut and starting positions, from which r²SCAN relaxed it. A reconstruction may have been missed, and no other thickness was tried.", "The remaining notes are on the crystal's structure and ground state.", "r²SCAN can give a metal moments that are too large, or that the real one lacks, and can choose the wrong order."], "caution": "The crystal's structure or ground state is in some doubt; see the notes after the results.", "structure": {"cell": {"a": 4.545, "c": 9.205}, "sites": [["Sc", "1a", 0, 0, 0], ["Sc", "1b", 0, 0, 0.5], ["Sc", "4i", 0, 0.5, 0.2554], ["Mg", "1c", 0.5, 0.5, 0], ["In", "1d", 0.5, 0.5, 0.5]], "relaxed_in": "r²SCAN", "starting_structure": "a calculated one from the Alexandria database", "slab": {"atoms": 48, "thickness_A": 12.2, "surface_cell": {"a": 9.09, "b": 10.27, "gamma": 90.0}}}, "values": {"surface_energy_J_per_m2": 1.38, "work_function_eV": 3.11, "tensile_surface_stress_averaged_over_directions_N_per_m": 1.1, "outer_atoms_move_out_from_slab_middle_A": {"Mg": -0.16, "Sc": -0.19}, "moment_within_spheres_of_topmost_atoms_μB": {"Sc": 0.74}, "their_moment_within_spheres_in_the_crystal_μB": {"Sc": 0.49}}, "ground_state": {"method": "r²SCAN", "program": "dft", "energy_above_hull_meV_per_atom": 40, "magnetic_order": "ferromagnetic", "kind_of_order_is_decided_in_this_method": false}, "notes_on_the_results": {"notes": ["The cut breaks 21.4 Sc–Sc (3.20 to 3.27 Å), 12.9 Sc–Mg (3.21 to 3.27 Å) and 8.6 Sc–In (3.20 to 3.21 Å) bonds per nm², for the two new faces together.", "Another cut of this face gives 1.36 J/m², as the mean of its two sides.", "Another cut of this face gives 1.35 J/m², as the mean of its two sides.", "The remaining notes are on the crystal's structure and ground state.", "The magnetic order is undecided, since the lowest states are too close to rank with confidence."]}, "run_times": {"this_property": ["The learned potential PET-OMat, first guess at the structure, which DFT may not use (8 atoms): 10 s on 4 vCPUs (Intel Xeon).", "The learned potential PET-OMat, screening and relaxations of candidate slabs, 3 runs (at most 96 atoms): from 31 s (1 face) to 1.8 min (13 faces) on 16 vCPUs (Intel Xeon), summing to 3.1 min.", "r²SCAN relaxation in a fixed cell, 6 runs (spin-polarised, cell with vacuum): from 31 s (16 atoms, 64 k-points, 5 steps) to 8.2 min (48 atoms, 16 k-points, 5 steps) on 16 vCPUs (AMD EPYC), summing to 18 min.", "r²SCAN single point, 11 runs (spin-polarised): from 16 s (8 atoms, 1,152 k-points) to 5.6 min (48 atoms, 36 k-points, cell with vacuum) on 16 vCPUs (AMD EPYC), summing to 20 min.", "Together these used 11 vCPU-hours.", "These runs were for 6 cuts of its faces together."]}}